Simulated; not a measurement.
{"material": "amorphous Al₇₂Zr₁₇Si₁₁ oxide", "family": "silicate glasses and oxynitrides", "design": {"base": "Al", "second": "Si", "second_percent": 11, "third": "Zr", "third_percent": 17, "fourth": null, "fourth_percent": 0, "nitrogen": 0}, "nominal_atomic_percent": {"Al": 27.27, "O": 62.12, "Si": 4.17, "Zr": 6.44}, "method": "One cell of this glass, which learned potentials quenched from the melt and DFT then relaxed. One cell's values scatter about the glass's. Springs kept the hot anions from pairing. So fast a quench leaves more disorder than a real glass has, and the composition may really crystallise or unmix. VASP then calculated the cells in r²SCAN+rVV10 at one k-point, without spin. A cell counts as relaxed if no force is over 0.15 eV/Å. A learned potential proposes how the ions follow a strain or a field, and directions in which it slides are pinned. That can leave one cell's modulus a fifth too high. The moduli are Voigt's averages, an upper bound. Neighbours are counted within 1.32 times the cation's usual distance to its three nearest anions, and their means are over the cations. The mean bond length averages each kind of bond's median. The formation energy is from the elements' crystals and molecules, whose runs had their own cutoff and k-meshes, with no correction. The electrons' responses are plain r²SCAN's. The spectrum is of independent electrons on a finer mesh, with the empty bands raised by HSE06's shift. Tauc's line is fitted where α is 30,000 to 200,000 per cm, and no gap is given where it ends well below the cells' lowest transitions. The index is at 633 nm, from ε∞ in a finite field, with that spectrum's dispersion.", "check_against_measurements": {"summary": "Against measurements on dense films and bulk glasses of oxides and oxynitrides, this method's mean error, and its root-mean-square error in a change, were: density 1% low and 5% (45 cases); Young's modulus 18% low and 21% (29 cases); index 1% high and 3% (34 cases); dielectric constant κ 3% low and 37% (76 cases); Tauc gap 13% low and 23% (31 cases, and 1 with no value). Over amorphous materials of all sorts, they were 1% high and 2% for 50 bond lengths, and 1% high and 13% for 53 coordination numbers. No formation energy or thermal conductivity was compared.", "properties": {"density": {"bar": "met", "least_change_taken_as_resolved": "12%"}, "Young's modulus": {"bar": "missed, with an error in a change of 21% (23% among films), against a bar of 11% and 64% for predicting no change", "least_change_taken_as_resolved": "26%"}, "refractive index": {"bar": "missed, with an error in a change of 4.1% among films, against a bar of 3.5% and 19% for predicting no change", "least_change_taken_as_resolved": "7%"}, "dielectric constant κ": {"bar": "missed, with an error in a change of 37% (45% among films), against a bar of 15% and 90% for predicting no change", "least_change_taken_as_resolved": "45%"}, "Tauc gap": {"bar": "missed, with an error in a change of 23%, against a bar of 9% and 39% for predicting no change", "least_change_taken_as_resolved": "26%"}, "mean bond length": {"bar": "missed, with an error in a change of 2.7% among films, against a bar of 2% and 22% for predicting no change", "least_change_taken_as_resolved": "4%"}, "mean coordination number": {"bar": "missed, with an error in a change of 13% (15% among films), against a bar of 10% and 69% for predicting no change", "least_change_taken_as_resolved": "17%"}}}, "atoms_in_the_cell": {"Al": 28, "O": 64, "Si": 4, "Zr": 7}, "density_g_per_cm3": 3.692, "youngs_modulus_gpa": 141.839, "mean_coordination": 4.897, "mean_bond_length_angstrom": 1.874, "formation_energy_ev_per_atom": -3.264, "static_dielectric_constant": 11.091, "refractive_index": 1.786, "tauc_gap_ev": 5.589, "bulk_modulus_gpa": 116.333, "shear_modulus_gpa": 54.688, "electronic_dielectric_constant": 3.127, "hse06_gap_between_levels_at_gamma_ev": 5.483, "failures": [], "structure_from_the_learned_potential": {"cubic_cell_side_angstrom": 10.439, "positions_angstrom": {"Al": [[3.908, 1.417, 7.571], [6.407, 9.215, 0.736], [8.791, 4.596, 9.591], [1.191, 4.808, 0.757], [6.123, 1.176, 2.878], [9.869, 2.486, 1.247], [7.997, 7.368, 5.77], [5.314, 2.907, 5.507], [3.248, 10.214, 1.047], [8.529, 0.197, 2.176], [2.088, 2.604, 9.836], [3.877, 2.274, 1.841], [7.187, 8.354, 3.267], [0.587, 10.202, 10.427], [0.412, 5.395, 5.719], [10.277, 7.517, 3.669], [5.948, 3.863, 8.493], [6.889, 9.037, 8.325], [3.725, 9.046, 9.161], [7.317, 1.623, 10.113], [3.543, 0.884, 4.335], [5.642, 9.534, 5.081], [2.046, 5.866, 8.935], [1.905, 2.682, 6.491], [9.329, 4.817, 2.747], [1.715, 7.247, 1.427], [5.413, 6.195, 5.125], [7.964, 4.43, 6.358]], "O": [[1.238, 6.559, 10.336], [8.687, 1.608, 8.558], [7.841, 1.628, 3.159], [2.014, 5.598, 2.165], [8.129, 8.896, 1.827], [7.02, 5.82, 5.883], [3.891, 9.608, 4.92], [9.886, 3.144, 2.909], [1.096, 8.772, 4.078], [4.72, 9.515, 0.179], [1.784, 0.847, 4.251], [6.298, 7.841, 4.855], [2.253, 9.482, 10.125], [3.25, 7.196, 8.745], [8.364, 3.023, 0.408], [6.497, 9.953, 3.587], [3.287, 7.942, 1.752], [4.262, 6.952, 6.336], [0.083, 7.745, 1.92], [5.025, 5.287, 8.24], [1.253, 8.732, 7.003], [4.334, 6.519, 3.687], [3.404, 1.902, 5.88], [0.337, 2.012, 6.848], [5.404, 2.494, 7.346], [9.848, 0.259, 3.437], [10.217, 3.664, 8.916], [8.65, 7.961, 4.192], [7.519, 5.579, 0.046], [8.686, 0.683, 5.852], [9.358, 6.291, 9.068], [6.262, 9.986, 6.627], [1.497, 10.238, 1.807], [2.408, 4.421, 9.862], [10.06, 8.825, 9.706], [0.783, 1.263, 9.35], [9.493, 4.032, 5.652], [3.744, 10.216, 7.892], [7.376, 8.392, 9.952], [7.654, 4.185, 8.081], [1.027, 3.027, 0.836], [6.745, 0.321, 8.93], [1.686, 4.061, 5.457], [4.724, 4.488, 5.073], [6.053, 2.967, 9.954], [9.85, 5.177, 1.058], [10.245, 5.772, 3.87], [1.844, 6.491, 4.98], [7.591, 4.988, 2.814], [8.183, 8.343, 7.281], [5.308, 1.472, 4.507], [3.253, 1.621, 0.345], [2.694, 2.573, 8.12], [5.915, 7.896, 2.03], [1.111, 5.949, 7.48], [9.631, 0.737, 0.879], [9.577, 6.625, 6.175], [4.842, 5.612, 1.332], [5.547, 2.721, 2.105], [5.402, 8.094, 8.377], [6.884, 0.532, 1.144], [4.068, 0.584, 2.525], [7.192, 2.942, 5.655], [3.047, 3.11, 3.098]], "Si": [[10.21, 2.141, 8.369], [0.957, 10.27, 3.355], [4.611, 6.782, 7.927], [4.557, 6.985, 2.127]], "Zr": [[6.483, 4.411, 1.282], [9.018, 7.35, 0.331], [2.856, 4.856, 3.936], [10.176, 7.669, 7.839], [7.297, 1.193, 7.065], [2.506, 8.207, 5.67], [9.149, 2.142, 4.624]]}}, "structure_relaxed_by_dft": {"cubic_cell_side_angstrom": 10.44, "positions_angstrom": {"Al": [[3.908, 1.413, 7.58], [6.406, 9.221, 0.731], [8.795, 4.597, 9.59], [1.204, 4.811, 0.752], [6.125, 1.181, 2.876], [9.878, 2.487, 1.241], [7.996, 7.371, 5.762], [5.29, 2.905, 5.513], [3.247, 10.203, 1.056], [8.528, 0.201, 2.182], [2.088, 2.601, 9.837], [3.868, 2.277, 1.842], [7.19, 8.357, 3.264], [0.583, 10.2, 10.43], [0.414, 5.395, 5.728], [10.293, 7.507, 3.684], [5.948, 3.865, 8.496], [6.889, 9.04, 8.317], [3.722, 9.047, 9.164], [7.319, 1.621, 10.116], [3.545, 0.893, 4.331], [5.645, 9.547, 5.079], [2.051, 5.86, 8.929], [1.904, 2.672, 6.481], [9.35, 4.814, 2.747], [1.711, 7.256, 1.419], [5.411, 6.201, 5.129], [7.962, 4.433, 6.36]], "O": [[1.251, 6.551, 10.334], [8.678, 1.615, 8.55], [7.84, 1.642, 3.147], [2.029, 5.604, 2.157], [8.13, 8.902, 1.822], [7.021, 5.825, 5.881], [3.892, 9.614, 4.914], [9.898, 3.139, 2.908], [1.09, 8.776, 4.093], [4.716, 9.51, 0.18], [1.784, 0.852, 4.265], [6.299, 7.853, 4.856], [2.25, 9.481, 10.128], [3.245, 7.202, 8.742], [8.369, 3.019, 0.406], [6.508, 9.961, 3.585], [3.282, 7.953, 1.758], [4.269, 6.963, 6.334], [0.077, 7.733, 1.928], [5.021, 5.287, 8.237], [1.252, 8.737, 7.019], [4.346, 6.509, 3.678], [3.423, 1.913, 5.883], [0.337, 2.002, 6.843], [5.4, 2.494, 7.358], [9.841, 0.256, 3.444], [10.217, 3.663, 8.917], [8.651, 7.938, 4.176], [7.525, 5.584, 0.051], [8.671, 0.699, 5.851], [9.362, 6.289, 9.073], [6.257, 9.987, 6.635], [1.498, 10.233, 1.817], [2.419, 4.414, 9.855], [10.058, 8.821, 9.718], [0.774, 1.265, 9.356], [9.493, 4.033, 5.659], [3.735, 10.207, 7.882], [7.37, 8.388, 9.948], [7.652, 4.19, 8.085], [1.039, 3.027, 0.84], [6.753, 0.314, 8.939], [1.685, 4.059, 5.46], [4.714, 4.496, 5.085], [6.062, 2.969, 9.957], [9.861, 5.16, 1.052], [10.272, 5.759, 3.87], [1.858, 6.501, 4.989], [7.609, 4.987, 2.807], [8.182, 8.34, 7.278], [5.313, 1.47, 4.506], [3.251, 1.614, 0.346], [2.68, 2.557, 8.118], [5.916, 7.904, 2.029], [1.106, 5.94, 7.478], [9.638, 0.737, 0.884], [9.582, 6.634, 6.166], [4.848, 5.622, 1.306], [5.542, 2.722, 2.101], [5.4, 8.099, 8.383], [6.884, 0.533, 1.144], [4.07, 0.587, 2.525], [7.175, 2.954, 5.653], [3.058, 3.097, 3.123]], "Si": [[10.206, 2.138, 8.363], [0.952, 10.273, 3.368], [4.612, 6.787, 7.927], [4.557, 6.988, 2.119]], "Zr": [[6.486, 4.406, 1.277], [9.004, 7.351, 0.339], [2.85, 4.863, 3.942], [10.171, 7.669, 7.847], [7.28, 1.203, 7.068], [2.511, 8.223, 5.685], [9.145, 2.154, 4.624]]}}, "run_times": ["melt and quench on the learned potential PET-MAD-S 1.6 (with VASP's single points, to correct its pressure), 6 runs (98 to 103 atoms): 2,510 to 5,748 s each on 4 vCPUs (AMD EPYC, Intel Xeon).", "r²SCAN+rVV10 relaxation in VASP, 6 runs (98 to 103 atoms): 232 to 662 s each on 16 vCPUs (AMD EPYC).", "r²SCAN response to a field in VASP, 4 runs (98 to 103 atoms): 640 to 1,615 s each on 16 vCPUs (AMD EPYC).", "r²SCAN+rVV10 force constants in VASP, 4 runs (98 to 103 atoms): 448 to 637 s each on 16 vCPUs (AMD EPYC, Intel Xeon).", "r²SCAN+rVV10 elastic constants in VASP, 6 runs (98 to 103 atoms): 669 to 1,444 s each on 16 vCPUs (AMD EPYC, Intel Xeon).", "HSE06 levels in VASP, 4 runs (98 to 103 atoms): 153 to 345 s each on 16 vCPUs (AMD EPYC).", "r²SCAN optical spectrum in VASP, 4 runs (98 to 103 atoms): 272 to 892 s each on 16 vCPUs (AMD EPYC, Intel Xeon)."]}